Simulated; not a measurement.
{"formula": "Rb2CaZn3F12", "space_group": "R-3m", "property": "Bader charges", "method": {"name": "r²SCAN, with Bader's analysis of the density", "program": "our DFT code", "known_error": "In our tests on over 100 crystals, our DFT code's and VASP's mean charges of an element differed by 0.01 e in the median, and by about 0.3 e at most, in perchlorates, where our DFT code's match a calculation with all the electrons."}, "notes": ["A Bader charge is not an oxidation state: in a salt it's usually smaller, and in an alloy it also counts how the atoms share the space.", "Our own script averages the atoms' charges, and gives any maximum of the density on a bond between two like atoms of a non-metal or metalloid to those atoms.", "Electrons between the atoms, as in an electride, count as an atom's unless the density has a maximum there.", "The remaining notes are on the crystal's structure and ground state.", "Without a U, r²SCAN can turn an insulating oxide or halide with moments into a metal.", "r²SCAN can give a metal moments that are too large, or that the real one lacks, and can choose the wrong order."], "caution": "The crystal's structure or ground state is in some doubt; see the notes after the results.", "values": {"mean_charges_e": {"Rb": 0.94, "Ca": 1.7, "Zn": 1.69, "F": -0.72}, "mean_basin_volumes_Å3": {"Rb": 29.0, "Ca": 12.0, "Zn": 7.4, "F": 15.2}}, "structure": {"cell": {"a": 7.445, "c": 17.279}, "sites": [["Rb", "6c", 0, 0, 0.3851], ["Ca", "3a", 0, 0, 0], ["Zn", "9d", 0.5, 0, 0.5], ["F", "18h", 0.1289, 0.8711, 0.1668], ["F", "18h", 0.1604, 0.8396, 0.9438]], "relaxed_in": "r²SCAN", "starting_structure": "a calculated one from the Alexandria database"}, "ground_state": {"method": "r²SCAN", "program": "our DFT code", "energy_above_hull_meV_per_atom": 31, "magnetic_order": "ferromagnetic", "kind_of_order_is_decided_in_this_method": false}, "notes_on_the_results": {"notes": ["The remaining notes are on the crystal's structure and ground state.", "The magnetic order is undecided, since the lowest states are too close to rank with confidence.", "The ground state's Fermi level lies about 0.5 eV below a gap of about 5.7 eV, with 2 holes between them for every 18 atoms."]}, "run_times": {"this_property": ["Our DFT code, r²SCAN single point with Bader charges (18 atoms, 400 k-points, spin-polarised): 48 s on 16 vCPUs (Intel Xeon)."]}}